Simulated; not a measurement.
{"formula": "FeNiIr", "space_group": "Imm2", "property": "plasma frequency and Fermi velocity", "method": {"name": "r²SCAN", "program": "The DFT code and BoltzTraP2 26.3.1", "known_error": "In our tests on 28 metals, its plasma frequencies missed the measured ones by 13% in the median and were mostly too high, most of all in the magnets Fe and FeSn, at 1.7 and 2.6 times the measured."}, "notes": ["BoltzTraP2 interpolated the bands from 2881 irreducible k-points. The sums over the Fermi surface are at 300 K, without spin–orbit coupling, averaged over magnetic domains. The plasma frequency is Drude's, unscreened. All electrons are taken to have one mean free path λ, which isn't calculated. Correlations that make electrons heavier are left out.", "These are the figures of the magnetic order that is given, and can change much with that order.", "The remaining notes are on the crystal's structure and ground state.", "r²SCAN puts the magnetic metals Cr, Fe and Co too low in energy beside many of their compounds, so one that has been made can seem unstable, most of all where that element is among its competing phases.", "A non-collinear magnetic order, of which none was calculated, may be lower.", "r²SCAN can give a metal moments that are too large, or that the real one lacks, and can choose the wrong order."], "caution": "The crystal's structure or ground state is in some doubt; see the notes after the results.", "values": {"plasma_frequency_eV": 2.1, "rms_fermi_velocity_1e5_m_per_s": 1.51, "resistivity_times_mean_free_path_1e-16_ohm_m2": 18.9, "lowest_plasma_frequency_eV": 1.86, "highest_plasma_frequency_eV": 2.25, "resistivity_times_mean_free_path_along_best_axis_1e-16_ohm_m2": 16.6, "resistivity_times_mean_free_path_along_worst_axis_1e-16_ohm_m2": 23.0}, "structure": {"cell": {"a": 2.682, "b": 3.562, "c": 7.774}, "sites": [["Fe", "2a", 0, 0, 0], ["Ni", "2a", 0, 0, 0.3328], ["Ir", "2a", 0, 0, 0.6658]], "relaxed_in": "r²SCAN", "starting_structure": "a calculated one from the Alexandria database"}, "ground_state": {"method": "r²SCAN", "program": "dft", "energy_above_hull_meV_per_atom": 118, "magnetic_order": "antiferromagnetic"}, "notes_on_the_results": {"notes": ["The plasma frequency is 2.25 eV along a, 2.16 along b and 1.86 along c, with a root mean square of 2.10. On their own k-mesh, these sums have 0.91 states per eV and atom at the Fermi level.", "The resistivity times λ is 16.6 × 10⁻¹⁶ Ω m² along a, 18.0 along b and 23.0 along c, with a harmonic mean of 18.9.", "The remaining notes are on the crystal's structure and ground state.", "In its magnetic order, a distortion strains the crystal by up to 0.2% and shifts atoms by up to 0.03 Å, which is averaged out in the structure that is given."]}, "run_times": {"this_property": ["r²SCAN single point with band energies, 15 runs (12 atoms, 1,920 k-points, spin-polarised): from 65 s (bands at 148 k-points) to 6.6 min (bands at 320 k-points) on 16 vCPUs, summing to 37 min.", "BoltzTraP2, band interpolation and Boltzmann transport, 4 runs (12 atoms, 20 bands): from 5 s (148 irreducible k-points) to 49 s (2,881 irreducible k-points) on 4 vCPUs (Intel Xeon), summing to 69 s.", "Together these used 10 vCPU-hours."]}}